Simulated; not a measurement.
{"formula": "ScPdSi2", "space_group": "Cmcm", "property": "electric field gradients and quadrupole couplings", "method": {"name": "r²SCAN", "program": "our DFT code", "known_error": "In our tests on 74 crystals, 83 quadrupole couplings of various elements lay typically 10% from the measured ones, and within 25% four times in five, though small ones can be far off."}, "notes": ["The gradients are for atoms at rest. Vzz is the tensor's principal value of largest size. A coupling is the size of eQVzz/h, for the isotope's tabulated quadrupole moment Q (Stone, IAEA, INDC(NDS)-0833, 2021). A site's number counts its element's sites in the structure's order.", "The gradient at Pd is what is left of large parts that cancel. In our repeats of gradients over 0.3 × 10²¹ V/m² that passed our other checks, our DFT code's and VASP's sizes differed by over a quarter at 3 of 36 sites of Pd and 12 of 55 of Pt."], "caution": "Some of these results are doubtful; see the notes after them.", "values": {"sites": {"Sc": {"Vzz_1e21_V_per_m2": 2.14, "asymmetry": 0.14, "Vzz_axis": "along b", "isotope": "45Sc", "quadrupole_coupling_size_MHz": 11.4, "highest_NQR_line_MHz": 2.43}, "Pd": {"Vzz_1e21_V_per_m2": -5.65, "asymmetry": 0.05, "isotope": "105Pd", "quadrupole_coupling_size_MHz": 90.1, "highest_NQR_line_MHz": 27.0}, "Si1": {"Vzz_1e21_V_per_m2": 1.59, "asymmetry": 0.83}, "Si2": {"Vzz_1e21_V_per_m2": -2.59, "asymmetry": 0.1}}}, "structure": {"cell": {"a": 3.784, "b": 18.208, "c": 3.813}, "sites": [["Sc", "4c", 0, 0.0873, 0.25], ["Pd", "4c", 0, 0.3344, 0.25], ["Si", "4c", 0, 0.4631, 0.25], ["Si", "4c", 0, 0.7498, 0.25]], "relaxed_in": "r²SCAN", "starting_structure": "a calculated one from the Open Quantum Materials Database"}, "ground_state": {"method": "r²SCAN", "program": "our DFT code", "energy_above_hull_meV_per_atom": 69, "magnetic_order": "none"}, "notes_on_the_results": {"notes": ["At Pd, Si1 and Si2, a coarser mesh of k-points may change the gradient by up to a quarter, or by 0.04 × 10²¹ V/m² where it is small.", "Where the asymmetry is near 1, Vzz's sign and axis say little."]}, "run_times": {"this_property": ["Our DFT code, r²SCAN single point with electric field gradients, 2 runs (8 atoms): 10 s (1,512 k-points) and 18 s (3,000 k-points) on 16 vCPUs (AMD EPYC)."]}}